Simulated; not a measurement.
{"formula": "Ga7BN8", "space_group": "Cm", "property": "electric field gradients and quadrupole couplings", "method": {"name": "r²SCAN", "program": "dft", "known_error": "In our tests on 74 crystals, 83 quadrupole couplings of various elements lay typically 10% from the measured ones, and within 25% four times in five, though small ones can be far off."}, "notes": ["The gradients are for atoms at rest. Vzz is the tensor's principal value of largest size. A coupling is the size of eQVzz/h, for the isotope's tabulated quadrupole moment Q (Stone, IAEA, INDC(NDS)-0833, 2021). A site's number counts its element's sites in the structure's order.", "The remaining notes are on the crystal's structure and ground state.", "The gap in r²SCAN is typically 20 to 30% too narrow, by our tests."], "caution": "Some of these results are doubtful; see the notes after them.", "values": {"sites": {"Ga1": {"Vzz_1e21_V_per_m2": -1.58, "asymmetry": 0.31, "Vzz_axis": "at 44° to its shortest bond (to N)", "isotope": "69Ga", "quadrupole_coupling_size_MHz": 6.52, "highest_NQR_line_MHz": 3.31}, "Ga2": {"Vzz_1e21_V_per_m2": -4.15, "asymmetry": 0.73, "Vzz_axis": "at 33° to its shortest bond (to N)", "isotope": "69Ga", "quadrupole_coupling_size_MHz": 17.2, "highest_NQR_line_MHz": 9.31}, "Ga3": {"Vzz_1e21_V_per_m2": 2.42, "asymmetry": 0.87, "Vzz_axis": "at 61° to its shortest bond (to N)", "isotope": "69Ga", "quadrupole_coupling_size_MHz": 9.99, "highest_NQR_line_MHz": 5.6}, "Ga4": {"Vzz_1e21_V_per_m2": -3.41, "asymmetry": 0.66, "Vzz_axis": "at 33° to its shortest bond (to N)", "isotope": "69Ga", "quadrupole_coupling_size_MHz": 14.1, "highest_NQR_line_MHz": 7.54}, "Ga5": {"Vzz_1e21_V_per_m2": 3.78, "asymmetry": 0.95, "Vzz_axis": "at 63° to its shortest bond (to N)", "isotope": "69Ga", "quadrupole_coupling_size_MHz": 15.6, "highest_NQR_line_MHz": 8.91}, "B": {"Vzz_1e21_V_per_m2": -0.27, "asymmetry": 0.49, "isotope": "11B", "quadrupole_coupling_size_MHz": 0.264, "highest_NQR_line_MHz": 0.137}, "N1": {"Vzz_1e21_V_per_m2": 0.99, "asymmetry": 0.16, "isotope": "14N", "quadrupole_coupling_size_MHz": 0.491, "highest_NQR_line_MHz": 0.388}, "N2": {"Vzz_1e21_V_per_m2": 2.62, "asymmetry": 0.11, "isotope": "14N", "quadrupole_coupling_size_MHz": 1.29, "highest_NQR_line_MHz": 1.0}, "N3": {"Vzz_1e21_V_per_m2": 2.52, "asymmetry": 0.01, "isotope": "14N", "quadrupole_coupling_size_MHz": 1.24, "highest_NQR_line_MHz": 0.936}, "N4": {"Vzz_1e21_V_per_m2": -0.38, "asymmetry": 0.94, "isotope": "14N", "quadrupole_coupling_size_MHz": 0.189, "highest_NQR_line_MHz": 0.186}, "N5": {"Vzz_1e21_V_per_m2": 2.6, "asymmetry": 0.56, "isotope": "14N", "quadrupole_coupling_size_MHz": 1.28, "highest_NQR_line_MHz": 1.14}, "N6": {"Vzz_1e21_V_per_m2": 0.84, "asymmetry": 0.75, "isotope": "14N", "quadrupole_coupling_size_MHz": 0.414, "highest_NQR_line_MHz": 0.388}}}, "structure": {"cell": {"a": 10.127, "b": 6.215, "c": 7.377, "beta": 133.1}, "sites": [["Ga", "2a", 0, 0, 0], ["Ga", "2a", 0.0972, 0, 0.6761], ["Ga", "2a", 0.5184, 0, 0.0025], ["Ga", "4b", 0.2661, 0.2506, 0.5136], ["Ga", "4b", 0.3446, 0.2446, 0.1737], ["B", "2a", 0.5934, 0, 0.6744], ["N", "2a", 0.3287, 0, 0.0038], ["N", "2a", 0.4301, 0, 0.6711], ["N", "2a", 0.792, 0, 0.9683], ["N", "2a", 0.9101, 0, 0.6752], ["N", "4b", 0.0777, 0.2775, 0.5267], ["N", "4b", 0.1548, 0.2452, 0.1754]], "relaxed_in": "r²SCAN", "starting_structure": "an ordered model of a disordered alloy, made by putting other elements into a structure from the Materials Project or the Crystallography Open Database and relaxing it with the learned potential PET-OMat"}, "ground_state": {"method": "r²SCAN", "program": "dft", "energy_above_hull_meV_per_atom": 136, "magnetic_order": "none"}, "notes_on_the_results": {"notes": ["By Löwdin's projections, Ga2's p orbital along the axis of Vzz holds 0.49 electrons, and the two across it 0.47 each on average; Ga4's p orbital along the axis of Vzz holds 0.48 electrons, and the two across it 0.47 each on average; Ga5's p orbital along the axis of Vzz holds 0.45 electrons, and the two across it 0.48 each on average. These counts move charge from anions to cations, so they compare only between sites with like neighbours, and to about 0.03 electron. In our tests an imbalance of under 0.2 electron followed the gradient poorly.", "Where the asymmetry is near 1, Vzz's sign and axis say little."]}, "run_times": {"this_property": ["r²SCAN single point with electric field gradients (16 atoms, 245 k-points): 9 s on 16 vCPUs (AMD EPYC).", "r²SCAN single point (16 atoms, 245 k-points): 13 s on 16 vCPUs (AMD EPYC).", "Together these used 5.9 vCPU-minutes."]}}